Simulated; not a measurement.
{"film": "amorphous Ga–Zn oxide (Ga:Zn = 2:1)", "defect": "one H in an oxygen vacancy", "method": "Plane-wave PAW DFT in VASP 6.6.1, with the potentials In_d, Ga_d_GW, Zn, O and H, at 450 eV, in a periodic amorphous cell of about 72 metal atoms, made self-consistent at the one k-point (¼, ¼, ¼). Each run begins with a rough one in PBEsol, which in a charged cell gives a BRMIX warning, as it starts from neutral atoms. Every run is a single point at a structure that r²SCAN relaxed in our DFT code, in a cell that a learned potential had quenched. A defect's structure is a minimum from a search about one site. It needn't be the lowest there, nor its charge the stable one. The cell has one defect for about 100 O, and a uniform background cancels any charge. Its O are matched to the perfect film's by the least movement, which also names any vacant site, and a distance from the defect is from the nearest of that site and its H. r²SCAN and LAK are meta-GGAs, and HSE06 is a screened hybrid. A hyperfine coupling, as ESR or ENDOR sees it, is between the cell's one unpaired electron and a nucleus, with the atoms at rest, scalar relativity and no spin–orbit coupling. It has an isotropic (Fermi contact) part and a dipolar one, and its principal values include both. The core's polarisation is included for O, and left out for the metals. The nuclear g-factors are 5.586 for ¹H, −0.758 for ¹⁷O, 1.231 for ¹¹⁵In, 1.344 for ⁶⁹Ga and 0.350 for ⁶⁷Zn, from PySCF's table. An atom's spin is that within its own sphere, so the atoms' spins add up to less than one, and H's small sphere holds only about 37% of a neutral H atom's. The spread is the share of the atoms over which the spin lies, by the participation ratio of their spins' sizes. The pattern's standard deviation is that in field of all the ESR lines together, resolved splittings included, from the couplings of all the cell's In, Ga and H, taken as those isotopes, over all directions, at a g of 2 and in a much greater field. It isn't one line's width, and where one nucleus gives most of it, ESR may see separate lines. In, Ga and Zn count as bonded to O within 2.65, 2.35 and 2.5 Å, and to H within 2.45, 2.2 and 2.25, and H to O within 1.3.", "film's_making": "The film is modelled by 8 cubic, periodic and stoichiometric cells of 168 atoms, with no surface and no hydrogen of their own. A learned potential cooled each from a melt, at 10 K/ps from 1,900 to 700 K, at no pressure. r²SCAN relaxed the cells to zero pressure, though a cube keeps a shear stress of about 1 GPa, and aged them: it put a vacancy (neutral, and +2) or a proton at each O, or a hydride beside each metal atom, relaxed, undid that and relaxed again, and kept any form that was over 0.04 eV lower with no O–O or metal–metal bond. A wider search can still find lower ones. A sputtered or ALD film isn't made so, and its structure may differ.", "known_errors": "Such a form is almost never the stable one, and many sites have none. Of about 2,100, 99% lay over the mean of the two neighbouring charges in HSE06, and a neutral H atom by 1.7 to 3.2 eV. In eight small radicals in r²SCAN, each element's largest principal values were on average within 3% of those of PySCF with all electrons. In another, whose spin lies in a p orbital of O, r²SCAN's isotropic part there was 50% too large, and HSE06's 4%. At a Zn with spin in its d shell, the core's term that is left out can exceed the isotropic coupling. In six defects' cells in r²SCAN, four k-points moved the largest isotropic coupling by at most 3%, though in three the gap closed, so a larger cell, which wasn't tried, might not hold the electron so. LAK's and HSE06's values are at r²SCAN's structure, and would differ at their own. No second code has repeated a film.", "lab_check": "Against the largest principal values at ten nuclei, of interstitial Zn in ZnSe, H in CaF₂, muonium in MgO and the radicals ZnH, GaO and InO, HSE06's median miss was 5%, with eight within 30%, which passes our bars of 15% and three quarters. r²SCAN's was 5%, and LAK's 6%. But the only Ga and In among them, in GaO and InO, were 46 and 68% too small in HSE06, 30 and 44% in r²SCAN, and 10 and 12% in LAK. We found no measured coupling of a vacancy, or in a film.", "series": "Hyperfine couplings: single H atoms in oxygen vacancies in amorphous Ga–Zn oxide (Ga:Zn = 2:1)", "cell": {"name": "cell 6, site 79", "atoms_with_no_defect": "Ga48 Zn24 O96", "side_Å": 12.84, "film's_density_g/cm³": 5.08}, "charge": "0", "hydrogen_is": "H on metal", "metals_about_the_vacant_site_in_the_perfect_film": "Ga3", "atoms_within_4_Å_of_the_defect_or_described_below,_by_their_numbers_in_this_cell,_xyz_in_Å": "the vacant site: -0.27 0.41 0.46; H 167: 0.00 0.00 0.00; Ga 40: 1.44 -0.69 -0.07; Ga 24: -0.09 2.00 0.11; Ga 35: -1.32 0.14 2.20; O 128: 0.31 -0.38 2.80; O 157: 1.65 1.97 -0.52; O 120: -1.89 -1.60 -1.35; O 105: 2.24 -0.38 -1.79; O 121: 2.63 -0.39 1.28; O 90: 1.57 -2.48 -0.50; O 79: -1.15 2.73 -1.19; O 101: -0.13 3.28 1.50; O 135: -2.54 -1.16 1.79; O 136: -3.38 0.94 -0.06; Zn 49: -3.24 -1.07 -0.08; Ga 32: 2.31 1.41 -2.18; O 160: -1.89 1.52 3.37; Ga 20: 1.54 0.86 3.44; Ga 8: -2.86 2.08 -1.44; Zn 68: -1.94 -0.60 -3.01; Ga 38: -1.62 3.22 2.60; O 154: -0.38 0.19 -3.89; Ga 42: 2.60 -2.24 -1.97; Ga 10: 0.74 4.91 1.12", "electrons": "one more than O²⁻, OH⁻, H⁻ and H₂ need", "spin's_spread": {"r²SCAN": 0.053, "LAK": 0.055, "HSE06": 0.05}, "atom_with_the_most_spin_in_its_sphere": {"r²SCAN": "Ga 35", "LAK": "Ga 35", "HSE06": "Ga 35"}, "nuclei,_which_are_any_H_and_the_atoms_with_the_most_spin_or_contact_density": [{"nucleus": "¹H of atom 167", "neighbours_(and_how_many_O_each_metal_has)": "Ga at 1.60 Å (3 O), Ga at 2.00 Å (3 O); nearest O at 2.62 and 2.83 Å", "spin_in_s,_p_and_d": {"r²SCAN": "0.019 0.004 0.000", "LAK": "0.016 0.004 0.000", "HSE06": "0.017 0.004 0.000"}, "isotropic_coupling_MHz": {"r²SCAN": 75.8, "LAK": 63.8, "HSE06": 67.9}, "principal_values_MHz": {"r²SCAN": [65.4, 67.1, 94.9], "LAK": [52.9, 55.1, 83.5], "HSE06": [56.9, 58.9, 88.0]}}, {"nucleus": "⁶⁹Ga of atom 35", "neighbours": "O at 1.81, 1.83 and 1.90 Å; nearest metal Ga at 3.06 Å", "from_the_defect_Å": 2.05, "in_the_perfect_film": "O at 1.82, 1.82, 1.90 and 1.94 Å; nearest metal Zn at 3.16 Å", "moved_from_there_Å": 0.24, "spin_in_s,_p_and_d": {"r²SCAN": "0.056 0.074 0.011", "LAK": "0.056 0.074 0.011", "HSE06": "0.056 0.076 0.013"}, "isotropic_coupling_MHz": {"r²SCAN": 1085, "LAK": 1085, "HSE06": 1052}, "principal_values_MHz": {"r²SCAN": [1033, 1035, 1188], "LAK": [1029, 1031, 1196], "HSE06": [999, 1001, 1156]}}, {"nucleus": "⁶⁹Ga of atom 24", "neighbours": "O at 1.83, 1.85 and 1.89 Å; H at 2.00 Å; nearest metal Ga at 3.06 Å", "from_the_defect_Å": 1.64, "in_the_perfect_film": "O at 1.81, 1.81, 1.86 and 1.87 Å; nearest metal Ga at 3.05 Å", "moved_from_there_Å": 0.26, "spin_in_s,_p_and_d": {"r²SCAN": "0.055 0.060 0.008", "LAK": "0.054 0.058 0.008", "HSE06": "0.056 0.062 0.010"}, "isotropic_coupling_MHz": {"r²SCAN": 1082, "LAK": 1062, "HSE06": 1081}, "principal_values_MHz": {"r²SCAN": [1040, 1042, 1165], "LAK": [1016, 1019, 1150], "HSE06": [1037, 1040, 1166]}}, {"nucleus": "⁶⁹Ga of atom 40", "neighbours": "O at 1.82, 1.84 and 1.93 Å; H at 1.60 Å; nearest metal Ga at 2.71 Å", "from_the_defect_Å": 1.6, "in_the_perfect_film": "O at 1.83, 1.85, 1.90 and 1.93 Å; nearest metal Ga at 2.77 Å", "moved_from_there_Å": 0.24, "spin_in_s,_p_and_d": {"r²SCAN": "0.039 0.043 0.004", "LAK": "0.040 0.043 0.003", "HSE06": "0.039 0.043 0.004"}, "isotropic_coupling_MHz": {"r²SCAN": 760, "LAK": 749, "HSE06": 740}, "principal_values_MHz": {"r²SCAN": [731, 734, 815], "LAK": [720, 722, 804], "HSE06": [712, 714, 795]}}, {"nucleus": "¹⁷O of atom 101", "neighbours_(and_how_many_O_each_metal_has)": "Ga at 1.85 Å (4 O), Ga at 1.89 Å (4 O), Ga at 1.89 Å (3 O)", "from_the_defect_Å": 3.06, "in_the_perfect_film": "Ga at 1.85 Å (4 O), Ga at 1.86 Å (4 O), Ga at 1.89 Å (4 O)", "moved_from_there_Å": 0.09, "spin_in_s,_p_and_d": {"r²SCAN": "0.008 0.042 0.000", "LAK": "0.008 0.045 0.000", "HSE06": "0.008 0.040 0.000"}, "isotropic_coupling_MHz": {"r²SCAN": -72.5, "LAK": -73.5, "HSE06": -73.1}, "principal_values_MHz": {"r²SCAN": [-63.8, -64.0, -89.7], "LAK": [-64.9, -65.2, -90.5], "HSE06": [-64.3, -64.7, -90.2]}}, {"nucleus": "¹⁷O of atom 160", "neighbours_(and_how_many_O_each_metal_has)": "Ga at 1.89 Å (4 O), Ga at 1.90 Å (3 O), Ga at 2.05 Å (6 O), Ga at 2.34 Å (5 O)", "from_the_defect_Å": 3.51, "in_the_perfect_film": "Ga at 1.87 Å (4 O), Ga at 1.90 Å (4 O), Ga at 2.09 Å (6 O)", "moved_from_there_Å": 0.3, "spin_in_s,_p_and_d": {"r²SCAN": "0.004 0.041 0.000", "LAK": "0.004 0.043 0.000", "HSE06": "0.005 0.040 0.000"}, "isotropic_coupling_MHz": {"r²SCAN": -39.6, "LAK": -41.1, "HSE06": -38.8}, "principal_values_MHz": {"r²SCAN": [-31.0, -31.0, -56.8], "LAK": [-32.7, -32.8, -57.9], "HSE06": [-30.2, -30.4, -55.7]}}, {"nucleus": "⁶⁹Ga of atom 10", "neighbours": "O at 1.80, 1.81, 1.83 and 1.89 Å; nearest metal Zn at 3.00 Å", "from_the_defect_Å": 4.66, "in_the_perfect_film": "O at 1.79, 1.81, 1.83 and 1.89 Å; nearest metal Zn at 2.97 Å", "moved_from_there_Å": 0.05, "spin_in_s,_p_and_d": {"r²SCAN": "0.003 0.005 0.001", "LAK": "0.003 0.005 0.001", "HSE06": "0.003 0.005 0.001"}, "isotropic_coupling_MHz": {"r²SCAN": 57.9, "LAK": 53.3, "HSE06": 51.9}, "principal_values_MHz": {"r²SCAN": [54.0, 54.6, 65.1], "LAK": [49.3, 49.7, 60.8], "HSE06": [48.2, 48.6, 58.8]}}], "ESR_pattern's_standard_deviation_mT": {"whole": {"r²SCAN": 68.5, "LAK": 67.8, "HSE06": 67.3}, "without_the_nucleus_that_adds_most": {"r²SCAN": 53.0, "LAK": 52.1, "HSE06": 51.6}}, "run_times": ["r²SCAN single point with spin, and hyperfine couplings, in VASP (168 atoms): 1,356 s on 16 vCPUs (Intel Xeon).", "LAK single point with spin, and hyperfine couplings, in VASP (168 atoms): 2,073 s on 16 vCPUs (Intel Xeon).", "HSE06 single point with spin, and hyperfine couplings, in VASP (168 atoms): 4,072 s on 32 vCPUs (Intel Xeon)."]}